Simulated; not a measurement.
{"formula": "GeS", "space_group": "P4/nmm", "property": "Seebeck coefficient against doping and temperature", "of": {"carriers": "electrons"}, "method": {"name": "Boltzmann equation at a constant relaxation time, on HSE06's bands with spin–orbit coupling, as our own script fitted them to its levels and r²SCAN's", "program": "The DFT code and BoltzTraP2 26.3.1", "known_error": "In our tests on 16 doped crystals with gaps under 1 eV in r²SCAN, it missed 66 measured coefficients by 20 μV/K in the median, and nine in ten by under 70."}, "notes": ["BoltzTraP2 interpolated the bands from 744 k-points that symmetry leaves distinct, and misses further points near the edges by about 2 meV.", "Each mass is that of one parabolic band with as many electrons and the same conductivity or Seebeck coefficient.", "The values without an axis are for grains of all orientations side by side.", "While one sign of carrier conducts, the coefficient depends on how the relaxation time changes with energy, and not on its length. The second set of values has scattering in proportion to the density of states, which in doped crystals missed measurements by more, nearly always falling short, and sometimes had the wrong sign.", "Doping only moves the Fermi level in the static crystal's bands, which is crude at 10²¹ per cm³. Phonon drag and polarons are left out, and whether the crystal can be so doped or so heated isn't calculated."], "caution": "Some of these results are doubtful; see the notes after them.", "values": {"net_doping_per_cm3": [1e+18, 1e+19, 1e+20, 1e+21], "seebeck_coefficient_microvolt_per_K": {"300 K": [-460, -268, -130, -77], "600 K": [-625, -430, -256, -125], "900 K": [-696, -519, -329, -163]}, "seebeck_coefficient_with_scattering_by_density_of_states_microvolt_per_K": {"300 K": [-394, -203, -41, -29], "600 K": [-499, -303, -122, -45], "900 K": [-543, -384, -196, -78]}, "seebeck_coefficient_by_axis_microvolt_per_K": {"a": {"300 K": [-457, -264, -120, -65], "600 K": [-605, -410, -235, -112], "900 K": [-674, -500, -311, -154]}, "c": {"300 K": [-521, -334, -241, -106], "600 K": [-747, -550, -357, -154], "900 K": [-777, -586, -388, -184]}}, "conductivity_over_relaxation_time_1e18_per_ohm_m_s": {"300 K": [0.14, 1.4, 12, 91], "600 K": [0.11, 1.1, 11, 84], "900 K": [0.095, 0.93, 9.1, 79]}, "conductivity_over_relaxation_time_by_axis_1e18_per_ohm_m_s": {"a": {"300 K": [0.2, 2.0, 17, 97], "600 K": [0.14, 1.4, 13, 89], "900 K": [0.11, 1.1, 10, 82]}, "c": {"300 K": [0.024, 0.24, 3.2, 79], "600 K": [0.048, 0.49, 5.5, 75], "900 K": [0.063, 0.62, 6.5, 72]}}, "undoped_seebeck_coefficient_microvolt_per_K": {"600 K": 188, "900 K": 133}, "undoped_seebeck_coefficient_with_scattering_by_density_of_states_microvolt_per_K": {"600 K": 499, "900 K": 376}, "undoped_seebeck_coefficient_by_axis_microvolt_per_K": {"a": {"600 K": 240, "900 K": 207}, "c": {"600 K": -327, "900 K": -342}}, "undoped_conductivity_over_relaxation_time_1e18_per_ohm_m_s": {"600 K": 0.00024, "900 K": 0.021}, "undoped_conductivity_over_relaxation_time_by_axis_1e18_per_ohm_m_s": {"a": {"600 K": 0.00033, "900 K": 0.027}, "c": {"600 K": 6.7e-05, "900 K": 0.0084}}, "undoped_carriers_of_each_sign_per_cm3": {"600 K": 880000000000000.0, "900 K": 8.8e+16}, "fermi_level_above_the_conduction_band_bottom_eV": {"300 K": [-0.07, -0.01, 0.09, 0.23], "600 K": [-0.22, -0.1, 0.03, 0.21], "900 K": [-0.41, -0.23, -0.04, 0.18]}, "conductivity_mass_in_electron_masses": {"300 K": [0.2, 0.2, 0.23, 0.31], "600 K": [0.25, 0.25, 0.27, 0.33], "900 K": [0.3, 0.3, 0.31, 0.36]}, "seebeck_mass_in_electron_masses": {"300 K": [0.77, 0.79, 1.1, 2.7], "600 K": [1.4, 1.4, 1.7, 2.4], "900 K": [1.9, 1.9, 2.0, 2.3]}, "highest_power_factor_over_relaxation_time_1e10_W_per_m_K2_s": {"300 K": 57, "600 K": 130, "900 K": 210}, "doping_at_that_power_factor_per_cm3": {"300 K": 7e+20, "600 K": 9e+20, "900 K": 1e+21}, "seebeck_coefficient_at_that_power_factor_microvolt_per_K": {"300 K": -92, "600 K": -134, "900 K": -163}, "with_a_coefficient_of_at_least_100_microvolt_per_K": {"highest_power_factor_over_relaxation_time_1e10_W_per_m_K2_s": {"300 K": 56}, "doping_at_that_power_factor_per_cm3": {"300 K": 5e+20}, "seebeck_coefficient_at_that_power_factor_microvolt_per_K": {"300 K": -101}}, "gap_of_these_bands_eV": 1.13}, "structure": {"origin_choice": 2, "cell": {"a": 3.836, "c": 5.617}, "sites": [["Ge", "2c", 0.25, 0.25, 0.2139], ["S", "2c", 0.25, 0.25, 0.7858]], "relaxed_in": "r²SCAN+rVV10", "starting_structure": "a guess, made by putting other elements into another crystal's structure, and relaxing or resizing it with learned potentials"}, "ground_state": {"method": "r²SCAN+rVV10", "program": "dft", "energy_above_hull_meV_per_atom": 110, "magnetic_order": "none"}, "notes_on_the_results": {"notes": ["The bands are r²SCAN's, corrected by a fit to HSE06's own levels at 68 k-points. Near the edges the fit misses a point that is left out of it by about 6 meV, on average.", "The bands have a gap of 1.13 eV, against a gap of 0.86 eV in r²SCAN with spin–orbit coupling.", "Within 0.3 eV of their bottom, the conduction bands have minima at a point near k = (0.42, 0, 0.5) (4 valleys) and at a point near k = (0.26, 0, 0.5) (4 valleys, 0.15 eV higher). Here k is in the reciprocal axes of the conventional cell. Valleys with a barrier of under 15 meV between them count as one.", "The undoped crystal's own electrons and holes change the coefficient by 10 μV/K or more up to 10¹⁸ per cm³ at 900 K, and the second set's often at heavier doping and lower temperature too. Those values hang on the gap, and on giving electrons and holes the same relaxation time.", "The undoped values hang on the gap, and the coefficient above all on the assumption that electrons and holes have the same relaxation time. At 600 and 900 K they hold only for a perfect crystal, since a real one's defects can outnumber so few carriers. At 600 K the coefficient can be tens of μV/K off, since the sums count no state over 18 kT from the Fermi level. At 300 K the gap is too wide for the sums to give them.", "The highest power factor is sought among the dopings of 10¹⁷ to 10²¹ per cm³ that give the coefficient the carriers' own sign, and leave the Fermi level within 0.5 eV of the gap. At 900 K it is still rising at one of those limits. At 300 K its coefficient is under 100 μV/K in size, so the carriers' own conduction of heat would leave a poor thermoelectric.", "The remaining notes are on the crystal's structure and ground state.", "Another structure of this formula, a measured one (COD 2107064) in space group Pnma, lies 90 meV per atom below the crystal.", "At its size, the gap in r²SCAN+rVV10 is typically 20 to 40% too narrow, by our tests, and can be under half the real one."]}, "run_times": {"this_property": ["r²SCAN single point, 2 runs (4 atoms): 4 s (100 k-points) and 6 s (490 k-points) on 4 vCPUs (AMD EPYC).", "r²SCAN single point with band energies, 4 runs (4 atoms, 256 k-points): from 5 s (bands at 23 k-points) to 7 s (bands at 158 k-points) on 4 vCPUs (AMD EPYC), summing to 22 s.", "r²SCAN+SOC single point with band energies, 4 runs (4 atoms, 216 k-points): from 9 s (bands at 20 k-points) to 14 s (bands at 60 k-points) on 4 vCPUs (AMD EPYC), summing to 48 s.", "r²SCAN+SOC single point with band energies, 3 runs (4 atoms, 216 k-points): from 10 s (bands at 216 k-points) to 12 s (bands at 257 k-points) on 16 vCPUs (AMD EPYC), summing to 32 s.", "Gaussian-process model of a hybrid's correction to the bands, 3 runs: 3 s each on 4 vCPUs (AMD EPYC), summing to 9 s.", "HSE06+SOC single point with band energies, 2 runs (4 atoms, 108 k-points, light settings): 28 s (bands at 28 k-points) and 31 s (bands at 20 k-points) on 16 vCPUs (AMD EPYC).", "BoltzTraP2, band interpolation and Boltzmann transport (4 atoms, 8 bands, 744 irreducible k-points): 37 s on 4 vCPUs (AMD EPYC).", "BoltzTraP2, band interpolation and search for valleys (4 atoms, 8 bands, 744 irreducible k-points): 30 s on 4 vCPUs (AMD EPYC).", "Together these used 35 vCPU-minutes."]}}